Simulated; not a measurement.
{"material": "Ag(111) on WO₂(111) (tugarinovite structure)", "family": "metal films on metallic oxides", "design": {"metal": "Ag(111)", "substrate": "WO2(111)"}, "interface": "Ag(111) on WO₂(111) (tugarinovite structure)", "metal_structure": "fcc", "model": "A clean film on a clean face, at 0 K. It is strained to a common cell with at least six of its atoms to a layer, and never to a smaller one or a multiple of that, even where the two lattices match, so it usually meets the face at many different sites. The work of adhesion is the work to part them, or twice the metal's surface energy if that is less. The contact angle follows from it by the Young–Dupré equation.", "method": "r²SCAN+rVV10 with PAW at 450 eV, in the DFT code. The learned potential PET-MAD searched for the face's reconstruction and the film's placing, and DFT relaxed the lowest that it found, with the ceramic's lower half held and the film's outer layers rigid. There is no dipole correction. Each material's crystal and surface energy, and an insulator's band edges, were calculated once beforehand, and aren't among this design's timed runs.", "check_against_measurements": {"summary": "No measurement of wetting was found for these crystals, so the values are unchecked. On insulating oxides and halides, the same method's changes were 0.73 J/m² off, against 0.84 for predicting none.", "properties": {}}, "known_limit": "There is no Hubbard U, and no spin unless the metal is a magnet, so the oxide's metal ions at the cut face may be poorly described.", "work_of_adhesion_J_per_m2": 1.24, "work_to_part_J_per_m2": 1.24, "work_to_part_before_sides_relax_J_per_m2": 1.53, "work_to_part_by_PET_MAD_J_per_m2": 0.91, "given_back_as_sides_relax_J_per_m2": {"film": 0.05, "ceramic": 0.25}, "contact_angle_degrees": 90, "metal_surface_energy_J_per_m2": 1.24, "ceramic_surface_energy_mean_of_both_faces_J_per_m2": 2.12, "first_layer_above_highest_ceramic_atom_angstrom": 2.19, "first_layer_to_nearest_ceramic_atom": {"Ag–O": {"least_angstrom": 2.34, "mean_angstrom": 2.86, "film_atoms": 8, "film_atoms_near_the_least": 4, "near_means_within_angstrom": 0.35}, "Ag–W": {"least_angstrom": 2.97, "mean_angstrom": 3.18, "film_atoms": 8, "film_atoms_near_the_least": 4, "near_means_within_angstrom": 0.35}}, "in_the_top_angstrom_of_a_cell_of_the_bare_face": "4 O and 4 W", "area_angstrom2": 54.8, "film_principal_strains": [-0.0182, -0.0292], "angle_as_laid_between_film_shortest_in_plane_bond_and_face_shortest_repeat_degrees": 19.3, "k_mesh": [4, 4, 1], "crystals": ["WO₂ is indexed in P21/c, with a = 5.550 Å, b = 4.898 Å, c = 5.660 Å, β = 120.7°, as DFT relaxed it. It started from the Crystallography Open Database's entry 1548686, which PET-MAD relaxed first."], "structure_relaxed_by_PET_MAD": {"cell_angstrom": [[4.809, -5.628, 0.0], [4.935, 5.628, 0.0], [0.0, 0.0, 28.86]], "elements": ["O", "O", "O", "O", "W", "W", "W", "W", "O", "O", "O", "O", "O", "O", "O", "O", "W", "W", "W", "W", "O", "O", "O", "O", "O", "O", "O", "O", "W", "W", "W", "W", "O", "O", "O", "O", "O", "O", "O", "O", "W", "W", "W", "W", "O", "O", "O", "O", "Ag", "Ag", "Ag", "Ag", "Ag", "Ag", "Ag", "Ag", "Ag", "Ag", "Ag", "Ag", "Ag", "Ag", "Ag", "Ag", "Ag", "Ag", "Ag", "Ag", "Ag", "Ag", "Ag", "Ag", "Ag", "Ag", "Ag", "Ag", "Ag", "Ag", "Ag", "Ag"], "positions_angstrom": [[8.43, -0.699, 5.549], [3.389, -3.56, 5.564], [3.521, 2.127, 5.54], [3.635, -0.738, 5.5], [7.28, 0.528, 6.347], [4.581, -2.33, 6.296], [4.653, 3.402, 6.317], [2.529, 0.549, 6.277], [5.902, 1.89, 6.783], [6.012, -0.975, 6.818], [1.217, -0.932, 6.73], [5.84, -3.805, 6.776], [3.616, -1.861, 7.881], [3.498, 0.993, 7.881], [8.269, 0.96, 7.936], [3.657, 3.821, 7.915], [2.306, -0.548, 8.442], [4.844, 2.312, 8.478], [4.74, -3.424, 8.479], [7.073, -0.562, 8.521], [1.027, 0.608, 9.221], [6.224, 3.53, 9.251], [5.995, -2.226, 9.259], [5.734, 0.668, 9.335], [3.771, 2.288, 10.243], [8.144, -0.562, 10.264], [3.304, -0.566, 10.257], [3.696, -3.396, 10.247], [7.152, -2.203, 11.08], [4.65, -5.035, 11.062], [4.685, 0.631, 11.101], [2.328, -2.203, 11.085], [5.784, -0.937, 11.602], [6.042, -3.773, 11.58], [6.097, 1.888, 11.603], [0.94, -0.959, 11.598], [8.491, 1.015, 12.667], [3.394, -1.794, 12.714], [8.246, -1.795, 12.702], [3.603, 1.032, 12.718], [7.116, 2.304, 13.326], [4.792, -0.484, 13.344], [4.861, 5.119, 13.308], [7.017, -3.315, 13.321], [5.865, 3.565, 13.926], [6.078, 0.754, 13.918], [1.179, 0.755, 13.908], [5.786, -2.054, 13.941], [10.824, -2.071, 16.272], [13.227, -6.291, 16.0], [10.778, -4.884, 16.27], [13.287, -0.663, 16.016], [10.843, 0.744, 16.263], [13.209, -3.482, 15.987], [13.27, 2.146, 15.97], [15.698, -2.071, 16.282], [11.582, -3.488, 18.596], [9.146, -2.085, 18.548], [11.556, -6.301, 18.599], [14.018, -2.085, 18.555], [11.618, -0.674, 18.596], [13.988, -4.894, 18.548], [14.05, 0.735, 18.551], [11.646, 2.138, 18.595], [12.365, -4.909, 21.007], [9.945, -3.502, 21.007], [7.525, -2.095, 21.007], [14.817, -3.502, 21.007], [12.397, -2.095, 21.007], [9.977, -0.688, 21.007], [14.848, -0.688, 21.007], [12.428, 0.719, 21.007], [10.773, -2.095, 23.36], [13.161, -6.316, 23.36], [10.741, -4.909, 23.36], [13.224, -0.688, 23.36], [10.804, 0.719, 23.36], [13.193, -3.502, 23.36], [13.256, 2.126, 23.36], [15.645, -2.095, 23.36]]}, "structure_relaxed_by_DFT": {"cell_angstrom": [[4.809, -5.628, 0.0], [4.935, 5.628, 0.0], [0.0, 0.0, 28.86]], "elements": ["O", "O", "O", "O", "W", "W", "W", "W", "O", "O", "O", "O", "O", "O", "O", "O", "W", "W", "W", "W", "O", "O", "O", "O", "O", "O", "O", "O", "W", "W", "W", "W", "O", "O", "O", "O", "O", "O", "O", "O", "W", "W", "W", "W", "O", "O", "O", "O", "Ag", "Ag", "Ag", "Ag", "Ag", "Ag", "Ag", "Ag", "Ag", "Ag", "Ag", "Ag", "Ag", "Ag", "Ag", "Ag", "Ag", "Ag", "Ag", "Ag", "Ag", "Ag", "Ag", "Ag", "Ag", "Ag", "Ag", "Ag", "Ag", "Ag", "Ag", "Ag"], "positions_angstrom": [[8.43, -0.699, 5.549], [3.389, -3.56, 5.564], [3.521, 2.127, 5.54], [3.635, -0.738, 5.5], [7.28, 0.528, 6.347], [4.581, -2.33, 6.296], [4.653, 3.402, 6.317], [2.529, 0.549, 6.277], [5.902, 1.89, 6.783], [6.012, -0.975, 6.818], [1.217, -0.932, 6.73], [5.84, -3.805, 6.776], [3.616, -1.861, 7.881], [3.498, 0.993, 7.881], [8.269, 0.96, 7.936], [3.657, 3.821, 7.915], [2.306, -0.548, 8.442], [4.844, 2.312, 8.478], [4.74, -3.424, 8.479], [7.073, -0.562, 8.521], [1.027, 0.608, 9.221], [6.224, 3.53, 9.251], [5.995, -2.226, 9.259], [5.734, 0.668, 9.335], [3.766, 2.302, 10.253], [8.142, -0.543, 10.276], [3.306, -0.545, 10.263], [3.69, -3.374, 10.252], [7.148, -2.187, 11.076], [4.646, -5.017, 11.057], [4.682, 0.648, 11.094], [2.327, -2.184, 11.077], [5.779, -0.93, 11.623], [6.033, -3.759, 11.607], [6.097, 1.897, 11.626], [0.938, -0.946, 11.618], [8.497, 1.045, 12.659], [3.38, -1.77, 12.7], [8.228, -1.767, 12.692], [3.608, 1.059, 12.696], [7.119, 2.342, 13.304], [4.781, -0.446, 13.324], [4.847, 5.156, 13.287], [7.021, -3.279, 13.309], [5.844, 3.556, 13.918], [6.087, 0.744, 13.919], [1.19, 0.746, 13.907], [5.761, -2.063, 13.93], [10.802, -2.104, 16.252], [13.19, -6.321, 15.99], [10.752, -4.916, 16.252], [13.252, -0.693, 16.0], [10.816, 0.711, 16.244], [13.201, -3.51, 15.999], [13.264, 2.118, 15.986], [15.677, -2.104, 16.262], [11.566, -3.505, 18.561], [9.129, -2.102, 18.508], [11.54, -6.317, 18.569], [14.002, -2.101, 18.514], [11.601, -0.69, 18.565], [13.972, -4.912, 18.508], [14.035, 0.717, 18.508], [11.629, 2.12, 18.562], [12.383, -4.912, 20.922], [9.962, -3.505, 20.922], [7.542, -2.098, 20.922], [14.834, -3.505, 20.922], [12.414, -2.098, 20.922], [9.994, -0.691, 20.922], [14.866, -0.691, 20.922], [12.446, 0.716, 20.922], [10.79, -2.098, 23.274], [13.179, -6.319, 23.274], [10.759, -4.912, 23.274], [13.242, -0.691, 23.274], [10.822, 0.716, 23.274], [13.21, -3.505, 23.274], [13.274, 2.123, 23.274], [15.662, -2.098, 23.274]]}, "run_times": ["search of a film's placings with PET-MAD (80 atoms): 53 s on 16 vCPUs (AMD EPYC).", "r²SCAN+rVV10 relaxation of a slab, 5 runs (32 to 80 atoms): 60 to 163 s each on 16 vCPUs (AMD EPYC, Intel Xeon)."]}